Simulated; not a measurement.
{"formula": "LaPd2Sn", "space_group": "P6_3/mmc", "property": "orbital make-up of the electronic states", "method": {"name": "r²SCAN, with Löwdin's projections of the states", "program": "our DFT code", "known_error": "In our tests on 61 crystals, our DFT code and VASP agreed within 0.05 eV on a centre and 1 point on a share nine times in ten, but another choice of orbitals often changes a share by 10 to 60% of itself, and typically moves a centre by 0.1 eV, or by 0.3 for an early metal's d and 0.7 for a metal's p."}, "notes": ["Our DFT code projects the states on free atoms' orbitals, made orthogonal by Löwdin's method, and our own script averages over energy, so counts and shares are approximate.", "A shell's centre is the mean energy of the middle 80% of its filled states, over all its element's atoms, and its marks are the means around their 10% and 90% points. Its count includes its share of the bonds, so a formally empty shell has one too.", "Energies are from the Fermi level, and states are counted down to −12 eV, or −17 for La 5d, Sn 5s and Sn 5p. A shell may have gaps between its marks, so its centre is a mean and needn't be a level. Weight in a distant band can pull a mark far out, and the centre too.", "Densities of states are of both spins, and are converged to about 5%, except beside narrow peaks and in dips. Those at the Fermi level are averaged over about 0.1 eV, so beside a steep edge they take in its tail.", "The rest of the states lies in shells that aren't named, such as most elements' outer s, or in no orbital, as between the atoms. Most metals' empty p shells aren't projected on, so their neighbours' counts and shares take in part of that weight.", "The d shell of La is wide enough to take in part of the neighbours' states, so its weight in the filled states and at the Fermi level can be too high.", "The f shell of La is empty in the free atom, so its count is mixed in from other states, and its weight in the filled states and at the Fermi level depends much on the projection.", "These states are calculated without spin–orbit coupling, which would split Sn 5p."], "caution": "The crystal's structure or ground state is in some doubt; see the notes after the results.", "structure": {"cell": {"a": 4.65, "c": 9.502}, "sites": [["La", "2c", "1/3", "2/3", 0.25], ["Pd", "4f", "1/3", "2/3", 0.5712], ["Sn", "2a", 0, 0, 0]], "relaxed_in": "r²SCAN", "starting_structure": "a calculated one from the Alexandria database"}, "values": {"filled_shells": {"La 5d": {"electrons_per_atom": 2.0, "centre_eV": -2.53, "lower_mark_eV": -6.0, "upper_mark_eV": -0.3}, "La 4f": {"electrons_per_atom": 0.2, "centre_eV": -2.2, "lower_mark_eV": -4.2, "upper_mark_eV": -0.2}, "Pd 4d": {"electrons_per_atom": 9.3, "centre_eV": -3.22, "lower_mark_eV": -4.5, "upper_mark_eV": -2.1}, "Sn 5s": {"electrons_per_atom": 1.4, "centre_eV": -7.86, "lower_mark_eV": -8.7, "upper_mark_eV": -2.8}, "Sn 5p": {"electrons_per_atom": 2.8, "centre_eV": -2.76, "lower_mark_eV": -5.0, "upper_mark_eV": -0.3}}, "states_at_the_fermi_level_per_eV_per_atom": 0.6, "mean_states_per_eV_per_atom_in_ranges_from_the_fermi_level": {"−1.5 to 0 eV": 0.52, "−0.3 to 0 eV": 0.59, "0 to 0.3 eV": 0.63, "0 to 1.5 eV": 0.49}, "shares_at_the_fermi_level_percent": {"Sn 5p": 34, "La 5d": 27, "Pd 4d": 22, "La 4f": 3, "Sn 5s": 1, "the rest": 12}, "states_at_the_fermi_level_per_eV_per_atom_of_its_element": {"La 5d": 0.65, "La 4f": 0.082, "Pd 4d": 0.27, "Sn 5s": 0.026, "Sn 5p": 0.82}}, "ground_state": {"method": "r²SCAN", "program": "our DFT code", "energy_above_hull_meV_per_atom": 28, "magnetic_order": "none"}, "notes_on_the_results": {"notes": ["Within 1.5 eV of the Fermi level the density of states, per eV and atom and averaged over about 0.1 eV, is highest (0.88) at +0.60 eV. It stays above half of that from −1.28 to +0.88 eV. Within 1.5 eV of the Fermi level it is lowest (0.15) at +1.45 eV.", "The remaining notes are on the crystal's structure and ground state.", "The crystal lies 28 meV per atom above another structure of this formula, one from Alexandria in space group Pnma."]}, "run_times": {"this_property": ["Our DFT code, r²SCAN single point with density of states (8 atoms, 324 k-points, 1,792-point k-mesh for the density of states): 24 s on 4 vCPUs (AMD EPYC)."]}}